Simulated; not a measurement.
{"formula": "Sc3AlC3", "space_group": "Pnma", "property": "band gap", "method": {"name": "HSE06, without phonons or spin–orbit coupling, but for the values that name the coupling", "program": "dft", "known_error": "In our tests on 27 semiconductors to which it gave under 1 eV, HSE06 missed the measured gap by 0.2 eV on average."}, "notes": ["HSE06's band edges were sought on its k-mesh, at points where the ground state's bands lie at or near their edges, and where its own levels pointed to a narrower gap. So a place that symmetry doesn't fix is usually taken from those bands, and is only rough.", "The change that spin–orbit coupling makes to the gap is from HSE06 made self-consistent with it.", "Coordinates of k are in the reciprocal axes of the conventional cell."], "values": {"band_gap_eV": 0.64, "gap_type": "indirect, but nearly direct", "valence_top_at": "near k = (0.33, 0, 0)", "conduction_bottom_at": "Γ", "least_direct_gap_eV": 0.66, "least_direct_gap_at": "Γ", "band_gap_with_spin_orbit_eV": 0.64, "least_direct_gap_with_spin_orbit_eV": 0.66}, "structure": {"cell": {"a": 9.892, "b": 3.295, "c": 10.97}, "sites": [["Sc", "4c", 0.0839, 0.25, 0.0899], ["Sc", "4c", 0.2802, 0.25, 0.3022], ["Sc", "4c", 0.3645, 0.25, 0.0194], ["Al", "4c", 0.0186, 0.25, 0.7034], ["C", "4c", 0.0628, 0.25, 0.3721], ["C", "4c", 0.0769, 0.25, 0.8822], ["C", "4c", 0.2307, 0.25, 0.6389]], "relaxed_in": "r²SCAN", "starting_structure": "a calculated one from the Alexandria database"}, "ground_state": {"method": "r²SCAN", "program": "dft", "energy_above_hull_meV_per_atom": 22, "band_gap_eV": 0.25, "magnetic_order": "none"}, "notes_on_the_results": {"notes": ["At their nearest, the two edges' k-points lie 0.21 Å⁻¹ apart."]}, "run_times": {"this_property": ["HSE06 single point with band energies, 4 runs (28 atoms): from 21 s (12 k-points, bands at 5 k-points) to 78 s (48 k-points, bands at 3 k-points) on 16 vCPUs (Intel Xeon), summing to 3.2 min.", "r²SCAN+SOC single point with band energies (28 atoms, 40 k-points, with a search for the band edges over many further k-points): 32 s on 16 vCPUs (Intel Xeon).", "HSE06+SOC single point with band energies, 2 runs (28 atoms, 12 k-points): 81 s (bands at 1 k-point) and 2.2 min (bands at 4 k-points) on 32 vCPUs (Intel Xeon).", "Together these used 2.9 vCPU-hours."]}}